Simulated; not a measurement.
{"step": "CHCNH2* → CHCNH* + H*", "face": "CoSi₂(110)", "about": "Part of a network of reactions for the thermal atomic layer deposition of CoSi2 on itself. The slab was cut from the crystal at rev-vdW-DF2's lattice (a = 5.349 Å), and is 7.6 Å thick, with its lowest 60% of atoms held and Co and Si outermost. In rev-vdW-DF2 its surface energy is 16% above that of the lowest face that was tried, (111), at chemical potentials midway between those of the film's equilibria with its two neighbouring solids. In rev-vdW-DF2's tests of this slab with Cl, CO and an adatom, a finer k-mesh than the energies' moved an energy of adsorption by up to 0.03 eV (1.8%), a wider cell (where the site was the same) by 0.02 eV (1.3%), and more held layers by 0.03 eV (1.8%), where the percentages are of those energies' mean size.", "method": "Plane-wave PAW DFT in our DFT code. rev-vdW-DF2 made the structures and vibrations, from starts that learned potentials proposed, and r²SCAN+rVV10, optB88-vdW and RPBE are single points on those structures. optB88-vdW is close kin to rev-vdW-DF2, so their agreement shows little, and RPBE has no dispersion, so it binds large fragments too weakly. A star marks what is adsorbed. Each fragment is alone in its cell on a clean face, where a film that grows is crowded and rough. Energies are electronic, with no zero-point energy unless they say so. The slab is Co30Si60, with its lowest 54 atoms held, in a cell of 1.21 nm² by 25 Å, with a dipole correction. Its k-mesh is 2×2 shifted for structures and 3×3 shifted for energies, which are extrapolated from a Gaussian smearing of 0.2 eV. Each energy had a search for lower electronic states. rev-vdW-DF2's also tested for a magnet, and the other methods have spin only where it found one. Wavenumbers are with the slab held still, so by the reduced mass the stretch of a bond to one of its atoms is too low, by up to about half where that atom is much the lighter. Reactants and products are each at their lowest found, and apart, from runs that aren't among those timed here. Free molecules and solids were relaxed in rev-vdW-DF2 too, in cells and meshes of their own, and each method has one cutoff for them and the slab. Atoms count as bonded within 1.22 times the sum of their covalent radii plus 0.1 Å, and hollows of different stacking aren't told apart.", "search": "The learned potential PET-MAD began 18 scans and 40 guesses with the bonds half made, and refined the lowest, which it also tried at 24 other places. Another learned potential climbed from 32 copies of the lowest tops. DFT tried 4 of the lowest paths, and a lower one may exist. Moves between sites and conformers are taken to be faster than the step. One calculator jumped between all these structures, which is the likely cause of any warning on its trajectory's energy.", "known_errors": ["Against 15 barriers of small molecules on Ru, Rh, Ir and NiAl, derived from measurements (three are those of functionals that match molecular beams, one of them RPBE), the mean absolute error was 0.41 eV (46% of the mean size) in rev-vdW-DF2, 0.50 (55%) in r²SCAN+rVV10, 0.35 (39%) in optB88-vdW and 0.16 (18%) in RPBE. On average rev-vdW-DF2 put the 7 from the gas 0.56 eV (77%) too low, the 5 splittings on the surface 0.29 eV (31%) too low and the 3 recombinations 0.28 eV (22%) too high. In rev-vdW-DF2, 29 differences between them of over 0.2 eV (0.87 on average) were 58% off, and 86% had the right sign. So rev-vdW-DF2 missed our pass mark (0.2 eV and 25%, with differences under 50% off and 85% right in sign). RPBE met it. Trends between faces are barely tested. No measured case had a halogen, a precursor or a large ligand, or was on Mo or a silicide.", "A random 162 steps were searched again on PET-MAD alone, about three times as hard and from another seed. In rev-vdW-DF2 its top was over 0.1 eV lower (about 14% of a typical barrier) in 24, and that much higher in 11. Only 10 of the lower ones were converged saddles that lead to the products, and those were at most 0.5 eV lower.", "As a test of the program alone, VASP made r²SCAN+rVV10 single points on the same structures for 1099 steps of smaller fragments without spin. Its barriers differed from our DFT code's by a mean 0.004 eV (0.6% of their mean size), and by at most 0.03."], "outcome": "The top is a saddle that was converged on DFT's forces, with a negative curvature along its mode. DFT relaxations from its two sides gave the structures before and after it. Those could stop at 0.05 eV/Å, so either may be a shelf and no true minimum.", "top_above_the_reactants_eV": {"rev-vdW-DF2": 1.38, "r²SCAN+rVV10": 1.52, "optB88-vdW": 1.39, "RPBE": 1.46, "range": "0.14 eV, 10% of their mean size (0.14 eV without RPBE)"}, "top_above_the_free_molecule_eV": {"rev-vdW-DF2": -1.54, "r²SCAN+rVV10": -1.77, "optB88-vdW": -1.46, "RPBE": -0.66, "range": "1.11 eV, 82% of their mean size (0.31 eV without RPBE)", "signs": "agree"}, "reaction_energy_eV": {"rev-vdW-DF2": 0.45, "r²SCAN+rVV10": 0.36, "optB88-vdW": 0.46, "RPBE": 0.51, "range": "0.15 eV, 34% of their mean size (0.10 eV without RPBE)", "signs": "agree"}, "rates": {"about": "By transition-state theory, at kT/h over the highest in free energy of the top and the two sides, with no tunnelling, diffusion or count of equivalent paths. Where two fragments meet, a constant is per site, and is to be multiplied by both coverages. The adsorbate's atoms vibrate harmonically on a rigid slab, with imaginary modes and those under 50 cm⁻¹ raised to that, which understates the entropy of what is loosely bound.", "°C": [200, 300, 400], "forward": {"rev-vdW-DF2_zero_point_change_to_the_top_eV": -0.18, "rev-vdW-DF2_prefactor_over_the_top_at_300_°C_per_s": "2.0e+12", "log10_rate_constant_per_s": {"rev-vdW-DF2": [-0.4, 1.8, 3.4], "r²SCAN+rVV10": [-1.9, 0.6, 2.4], "optB88-vdW": [-0.5, 1.7, 3.3], "RPBE": [-1.3, 1.1, 2.8], "range": [1.5, 1.2, 1.0], "range_without_RPBE": [1.5, 1.2, 1.0]}}, "backward": {"rev-vdW-DF2_zero_point_change_to_the_top_eV": -0.05, "rev-vdW-DF2_prefactor_over_the_top_at_300_°C_per_s": "5.4e+12", "log10_rate_constant_per_s": {"rev-vdW-DF2": [3.3, 5.0, 6.1], "r²SCAN+rVV10": [0.9, 3.0, 4.5], "optB88-vdW": [3.3, 5.0, 6.2], "RPBE": [3.1, 4.8, 6.0], "range": [2.4, 2.0, 1.7], "range_without_RPBE": [2.4, 2.0, 1.7]}}, "from_the_gas": {"about": "Of an ideal gas that is trapped at every collision, and then either leaves or takes this step, on 15 sites a nm².", "collisions_per_site_and_s_at_10_Pa": [13000.0, 11000.0, 11000.0], "log10_chance_per_collision": {"rev-vdW-DF2": [0.0, 0.0, 0.0], "r²SCAN+rVV10": [0.0, 0.0, 0.0], "optB88-vdW": [0.0, 0.0, 0.0], "RPBE": [0.0, -0.1, -0.5], "range": [0.0, 0.1, 0.5], "range_without_RPBE": [0.0, 0.0, 0.0]}}}, "in_rev-vdW-DF2": {"apart": {"CHCNH2*": "C to 1 Co and 1 Si (×2)", "CHCNH*": "C to 1 Co and 1 Si (×2); N to 1 Si", "H*": "H to 1 Co and 1 Si"}, "along_the_path": {"before": {"eV_against_the_top_on_the_structures_mesh": -1.16, "parting_N4–H6_Å": 1.02, "bonded": "C to 2 Si; C to 1 Co and 1 Si; N to 1 Co"}, "top": {"eV_against_the_top_on_the_structures_mesh": 0.0, "parting_N4–H6_Å": 1.54, "bonded": "C to 2 Si; C to 1 Co and 1 Si; N to 1 Co; H to 1 Co and 1 Si"}, "after": {"eV_against_the_top_on_the_structures_mesh": -0.41, "parting_N4–H6_Å": 2.44, "bonded": "C to 2 Si; C to 1 Co and 1 Si; N to 1 Co; H to 1 Co and 1 Si"}}, "at_the_top": {"bonds_to_the_slab_Å": {"C1–Si(s)": [1.94, 1.95], "C3–Si(s)": [1.98], "C3–Co(s)": [2.06], "N4–Co(s)": [2.11], "H6–Co(s)": [1.61], "H6–Si(s)": [1.89]}, "own_bonds_Å": {"C1–H2": 1.1, "C1–C3": 1.52, "C3–N4": 1.36, "N4–H5": 1.03}, "bader_charge_e": -1.98, "bader_charges_e": {"C1": -1.19, "H2": 0.05, "C3": -0.2, "N4": -0.98, "H5": 0.35, "H6": -0.01}, "work_function_eV": {"clean": 5.09, "with_it": 4.81}, "d_band_centre_of_the_bonded_atoms_when_clean_eV": -1.17, "largest_move_of_a_slab_atom_Å": 0.39, "wavenumbers_cm-1": "1119i 226 291 344 379 480 527 638 676 776 848 913 1106 1204 1259 1510 2978 3279", "structure_Å": "C1 0.00 0.00 1.25; H2 0.09 -0.44 2.26; C3 0.33 1.49 1.26; N4 1.33 1.90 2.09; H5 1.79 1.12 2.59; H6 2.33 2.80 1.35; Si(s) -1.24 -0.98 0.12; Si(s) 1.33 -0.43 -0.11; Co(s) 1.97 1.87 0.08; Si(s) -0.28 3.00 0.16; Si(s) 2.55 4.14 0.04"}}, "notes": ["No barrier was sought between the gas and its adsorbed state."], "run_times": ["a search for a fragment's poses with the learned potential PET-MAD (96 atoms): 921 s on 16 vCPUs (Intel Xeon).", "a search for a step's saddles with the learned potential PET-MAD (96 atoms): 1,047 s on 16 vCPUs (Intel Xeon).", "rev-vdW-DF2 search for a saddle and its ends in our DFT code, with the learned potential PET-MAD choosing the steps, 2 runs (96 atoms): 436 to 827 s each on 16 vCPUs (AMD EPYC, Intel Xeon).", "rev-vdW-DF2 relaxation of a slab in our DFT code (90 atoms): 25 s on 16 vCPUs (AMD EPYC).", "rev-vdW-DF2 single point on a slab in our DFT code, with a search for lower electronic states, 3 runs (90 to 96 atoms): 59 to 470 s each on 16 vCPUs (AMD EPYC, Intel Xeon).", "r²SCAN+rVV10 single point on a slab in our DFT code, with a search for lower electronic states, 2 runs (90 to 96 atoms): 132 to 196 s each on 16 vCPUs (AMD EPYC).", "optB88-vdW single point on a slab in our DFT code, with a search for lower electronic states, 2 runs (90 to 96 atoms): 54 to 154 s each on 16 vCPUs (AMD EPYC, Intel Xeon).", "RPBE single point on a slab in our DFT code, with a search for lower electronic states, 2 runs (90 to 96 atoms): 38 to 63 s each on 16 vCPUs (AMD EPYC, Intel Xeon).", "searches for saddles and their ends with a learned potential, and not DFT (96 atoms): 18 s on one shared H100.", "rev-vdW-DF2 force constants of an adsorbate by finite differences in our DFT code (96 atoms): 1,013 s on 16 vCPUs (Intel Xeon)."]}